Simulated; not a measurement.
{"film": "amorphous In–W oxide (In:W = 14:1)", "defect": "a proton", "series": "Protons in whole cells of amorphous oxides, from film to film", "method": "Plane-wave PAW DFT in our DFT code, at the one k-point (¼, ¼, ¼) and at the film's own fixed lattice. r²SCAN found the structures, with the middle of a smooth cutoff at 330 eV in the searches and then at 540 eV. HSE06, DD-PBE0 and HISS are single points at those structures, at 510 eV. DD-PBE0 has 1/ε∞ = 0.24 of exact exchange, by the film's calculated ε∞, and HISS is a double range-separated hybrid. An even number of electrons was relaxed without spin, and then tested for a lower magnetic state in r²SCAN, but in the hybrids' single points only where W has about a fifth or more of r²SCAN's highest filled level. \"HSE06, relaxed\" has each structure converged again in HSE06. The search alone was at the k-point (½, ½, ½). A site is named by the metals about its O in the perfect film. The proton was relaxed from three starts on every O, and from more on the lower ones, with no anneal of the film. The hydride was relaxed in holes throughout the cell, and again about the lowest. No search was made for single electrons on one or two W ions, which r²SCAN may not hold. A minimum or a hop wasn't kept if its atoms that move over 0.5 Å are 20 or more, and form a chain across the cell, and so join their own images. A glass can relax for good when it's disturbed. So at low or limiting minima the defect was undone and the film relaxed, and any gain of over 0.05 eV was added back there, and at each minimum that is nearer to that film than to the first. That test can miss a gain, so a low site may still owe some of its depth to one. It can also find a gain that a form hadn't taken, which puts that form too high. At −1, H was also searched throughout the cell as a hydroxyl beside two electrons that metals trap, mostly by drawing two metals together as the O between them made way, or by making room for a lone pair on any Sn, Sb or Ge. That search was at (¼, ¼, ¼), and passed over any form whose undoing left the glass itself lower. Each such form has its own correction for images. It had no hops, so how fast it arises is unknown. The table's energies are r²SCAN single points at 540 eV on the search's structures. An O's lowest minimum may also be one that the search for hops came upon, and the low sites were searched hardest. The cell's lowest were relaxed again at 540 eV. A formation energy has the Fermi level at the same method's conduction edge, with the atoms at rest, counts O from ½O₂ and H from ½H₂, and has Kumagai and Oba's correction for a charge's images, as the mean over the cell's converged structures at that charge. The level is the Fermi level at which the lowest forms that were found at the two charges tie, wherever they lie in the cell. It's counted from that edge, so one in the gap is negative. Lengths, charges and harmonic wavenumbers are r²SCAN's. A metal counts as bonded to O and to H within 2.65 and 2.45 Å for In and 2.55 and 2.25 Å for W. A bond to O is broken or made if it passes that by 0.15 Å on both sides.", "film's_making": "The film is modelled by 6 cubic and periodic cells of 156 atoms, with no surface and no hydrogen of their own. They're fully oxidised (In at +3, W at +6), so no cation dopes them, and they have no carriers. A learned potential cooled each from a melt, at 30 K/ps from 1,900 to 700 K, at no pressure. Its cations began mixed at random, and cells so small can't show whether they would separate. 1 more of this film's cells was dropped for beginning to crystallise. r²SCAN relaxed the cells to zero pressure, though a cube keeps a shear stress, mostly of 1 to 2 GPa, and aged them: it put a vacancy (neutral, and +2) or a proton at each O, or a hydride beside each metal atom, relaxed, undid that and relaxed again, and kept forms that were over 0.04 eV lower with no O–O or metal–metal bond. A wider search can still find lower ones. A sputtered or ALD film isn't made so, and its structure may differ.", "known_errors": "The following tests are of the same methods in amorphous In–Ga–Zn oxides, and not in this film. In six cells of different compositions, r²SCAN's search for the proton went on with more starts at every O and about 70% more hops, which lowered the lowest site in one, by 0.06 eV. An anneal by a learned potential, of 32 ps at up to 900 K, then led to a deeper site in two, by 0.12 and 0.18 eV (9 and 15% of the long-range barrier), or in all six, by up to 0.5, if changes that span the cell count. None of those cells was of lowered density. Some of a site's depth in a hybrid may be a gain of the film's that r²SCAN lacks. The remaining tests were of defects at single sites in such films. Forms in five compositions were relaxed again in cells eight times as large, in r²SCAN at the lower cutoff and with no new search. Some bare vacancies then gave their electrons to the band, and fell by 0.4 to 1.5 eV (30% of r²SCAN's gap or more), so the small cell can hold forms that a film wouldn't. They were all three neutral ones whose filled level lay within 0.3 eV of the conduction edge, three of 13 from there to 0.7, and seven of nine at +1 within 0.6, but none of 13 deeper forms. With electrons kept at the defect, 39 levels moved by 0.05 eV (root mean square; 4% of that gap), and 81 formation energies by 0.06, but 20 others, in which more than five atoms move over 0.5 Å, by 0.18 (15%). At the same structures, 16 r²SCAN levels differed in VASP by 0.04 eV, and 40 formation energies by 0.07 (root mean squares; 3 and 5% of the gap). From each method's conduction edge, 29 levels lay on average 0.57 eV higher in r²SCAN than in the RPA with G₀W₀'s edge, and 0.40 higher in HSE06 (19 and 14% of G₀W₀'s gap). DD-PBE0's and HISS's differed from the RPA's by 2 and 5% of it (root mean squares), though their gaps are 17% wider. Those tests were made before the hydroxyl was searched at −1. With about twice the starts its energy stayed within 0.05 eV at 17 of 24 sites, fell at six, by up to 0.3 eV (about 25% of r²SCAN's gap), and rose at one, by 0.4. A site then also starts from the whole cell's other minima, which lowered about one in eight, by a median of 0.3 eV and up to 1.2. Others may be missed by as much. In cells eight times as large, 20 forms with two electrons trapped beside one H were relaxed again too. Five of the nine whose filled level lay over r²SCAN's conduction edge or within 0.3 eV of it gave them to the band, but none of 11 deeper ones. With their electrons kept, their levels moved by 0.05 eV (root mean square; 3% of r²SCAN's gap). With the hydroxyl, 13 r²SCAN levels differed in VASP by 0.02 eV (2% of the gap), and 11 lay on average 0.57 eV over the RPA's, HSE06's 0.36 over, DD-PBE0's 0.04 under and HISS's 0.06 over (19, 12, 1 and 2% of G₀W₀'s gap). The correction for images puts its whole charge at the H, which by a model of two point charges lowers its level by about 0.02 eV.", "lab_check": "Nothing that this method gives for defects in this film has been checked against measurements. Against six measured amorphous oxides with Sn or Mg, HSE06's gaps were on average 31% too narrow, and HISS's and DD-PBE0's 12 and 15% off (root mean squares). What follows is of the same method in oxides of In, Ga and Zn alone. We found no measured thermodynamic level or formation energy of this defect in an amorphous film, so those and their trends with composition are unchecked. r²SCAN and HSE06 make H a shallow donor in crystalline ZnO, In₂O₃ and β-Ga₂O₃, as H or muonium is observed to be, while DD-PBE0 and HISS put its (+1/−1) level 0.3 eV under β-Ga₂O₃'s conduction edge. In dense amorphous InGaZnO₄ each method makes the lowest H⁺ stabler than the lowest H⁻ up to the conduction edge, in all eight cells, and in HSE06 no neutral atom was stable at any of 58 sites, as measured carriers and muons imply. A hydroxyl beside two trapped electrons, which was searched after that check, is stabler than the cell's lowest H⁺ at the edge in one of them in DD-PBE0 and HISS, and in none in r²SCAN or HSE06. With no bar set, H⁻'s filled level there (at the 50 or so sites where it stood out from the valence band) was on average 27% shallower in HSE06 than a measured state that grows with H but may be OH's, and 3 to 6% deeper in HISS and DD-PBE0. Five of hydrogen's harmonic wavenumbers in crystalline ZnO and In₂O₃ were 5.3% from measured ones in r²SCAN (root mean square, with the stretches' anharmonicity taken out), which just misses our bar of 5%. HSE06's gap of amorphous InGaZnO₄ is 21% under measured ones, and DD-PBE0's and HISS's are 8 to 9% over.", "cell": {"name": "cell 3", "atoms": "In56 W4 O96", "side_Å": 12.8, "film's_density_g/cm³": 7.04, "defects_per_cm³": "5e+20"}, "table_in_r²SCAN": {"columns": "the O and its metals; and at its lowest minimum, H's distances to that O and to the next in Å, the furthest move of an atom of the film in Å, and the energy. Energies are in eV, over the table's lowest.", "rows": ["60 In4 0.977 1.97 0.6 1.58", "61 In4 0.987 1.81 1.5 0.68", "62 In4 0.977 1.98 0.7 1.63", "63 In4 1.035 1.43 0.6 1.13", "64 In3 0.979 1.77 0.8 0.50", "65 In4 0.999 1.73 0.4 0.78", "66 In3 0.972 2.34 0.4 0.55", "68 In3 0.966 2.46 1.2 1.21", "69 In3 0.975 2.01 0.5 0.34", "70 In3 1.002 1.72 0.9 0.98", "72 In3W 1.006 1.45 0.8 1.48", "73 In3 0.975 2.01 1.4 0.66", "74 In4 0.999 1.54 0.6 1.23", "76 In2W 1.020 1.56 0.7 0.87", "77 In3W 1.014 1.63 0.6 1.29", "78 In4 1.030 1.52 0.4 1.22", "79 In4 1.031 1.56 0.9 0.97", "80 In3 1.009 1.66 0.6 0.38", "82 In4 0.982 2.06 1.5 0.93", "83 In3 0.999 1.75 0.7 0.52", "84 In4 1.055 1.47 0.7 0.26", "85 InW 0.979 2.09 0.9 0.77", "86 In3W 0.986 1.80 0.5 1.36", "87 In3 0.966 2.33 0.5 0.86", "88 In4 0.989 1.80 0.5 1.12", "89 In4 1.005 1.72 1.3 0.95", "91 In4 0.972 2.17 0.8 0.44", "93 In4 1.002 1.56 1.0 0.57", "94 InW 0.978 1.81 0.7 0.68", "95 In3 0.973 1.85 0.5 0.00", "96 InW 0.966 2.39 0.5 0.78", "97 In4 0.968 1.91 0.8 1.20", "98 In4 1.001 1.75 1.0 1.20", "99 In4 0.987 1.91 0.4 0.72", "100 In3 0.969 2.32 0.4 0.75", "101 In3 0.995 1.77 0.8 0.22", "102 In3 0.988 1.78 1.5 0.44", "103 In4 0.992 1.88 0.6 0.91", "104 In4 1.023 1.51 1.0 0.20", "105 In4 1.006 1.62 0.4 1.14", "106 In4 1.011 1.60 0.5 1.00", "107 In4 0.995 1.72 0.6 0.73", "108 In3 1.015 1.60 1.5 0.53", "109 In3 0.996 1.64 0.6 0.58", "110 In3 0.976 2.32 0.3 0.53", "111 In4 0.972 2.01 0.5 0.78", "112 W2 0.983 1.71 0.2 1.08", "113 In4 0.998 1.65 0.6 0.88", "115 In4 0.994 1.77 0.8 0.89", "116 In3 0.970 2.55 0.9 0.64", "117 In3 1.004 1.69 0.5 0.90", "118 In4 0.971 2.47 0.6 0.72", "119 In4 0.993 1.79 0.8 0.88", "120 In3W 0.994 1.74 0.7 1.26", "121 In4 0.997 1.66 1.1 0.84", "122 In4 0.979 1.93 1.5 0.57", "123 In4 0.972 2.37 0.8 1.25", "124 In4 0.996 1.61 0.5 0.73", "125 In4 0.989 2.02 0.9 1.25", "126 In4 1.003 1.55 1.1 0.82", "127 In4 0.977 2.05 0.5 1.75", "128 In2W2 0.975 2.07 0.5 0.97", "129 In4 0.986 1.88 0.8 0.86", "130 In4 0.969 2.36 0.5 0.75", "131 In4 1.030 1.46 0.5 1.10", "132 In2W 0.991 1.66 0.6 0.52", "133 In4 1.008 1.69 1.0 0.99", "134 In4 0.979 1.85 2.2 0.84", "135 In4 0.978 1.91 1.4 0.62", "136 In2W 0.973 2.10 0.6 1.58", "138 In4 1.023 1.56 1.0 0.83", "139 In3 0.974 2.15 0.7 0.75", "140 In4 0.985 1.74 0.8 1.17", "141 In3 1.033 1.53 0.5 0.78", "142 In3 0.975 2.22 0.4 0.56", "143 In3 0.976 2.18 0.5 0.72", "144 In3 1.032 1.56 0.6 0.46", "145 In4 1.033 1.47 0.7 0.84", "146 In3 1.002 1.65 0.6 0.12", "147 In3 0.978 2.12 0.7 0.74", "148 In3 1.021 1.51 0.5 0.13", "149 In4 0.988 1.79 0.5 1.27", "150 InW 0.997 1.63 0.5 0.83", "151 In4 0.986 1.97 0.8 0.83", "152 In4 0.968 2.32 0.6 1.42", "153 In4 0.991 1.70 0.7 0.89", "154 In3 0.987 1.77 0.4 0.03", "155 In3W 0.991 1.61 0.5 1.60"], "mean_eV": 0.84, "standard_deviation_eV": 0.37, "mean_by_metals_eV": {"In3": "0.55 at 27 sites", "InW": "0.76 at 4 sites", "In4": "0.94 at 47 sites", "In2W": "0.99 at 3 sites", "In3W": "1.40 at 5 sites"}}, "O_on_which_no_minimum_was_kept": {"In3W": 2, "InW": 2, "In4": 1, "In2W": 1, "In3": 1, "W2": 1}, "cell's_gap_eV": {"r²SCAN": 1.26, "HSE06": 2.24, "DD-PBE0": 2.84, "HISS": 3.19, "HSE06, relaxed": 2.32}, "lowest_at_charge_+1": [{"site": "O 95 (In3)", "its_metals_in_the_perfect_film_(and_how_many_O_each_has)": "In at 2.09 Å (5 O), In at 2.14 Å (6 O), In at 2.15 Å (5 O)", "hydrogen_is": "a hydroxyl", "hydrogen": [{"nearest_O_Å": 0.973, "next_O_Å": 1.84, "between_those_O_Å": 2.75, "nearest_O's_metals": "In at 2.25 Å (5 O), In at 2.26 Å (6 O), In at 2.28 Å (6 O)", "Bader_charge_e": 0.62}], "H's_wavenumbers_cm⁻¹": [3577, 892, 810], "film's_change": {"furthest_move": "O by 0.53 Å", "move_over_0.5_Å": "1 O", "bonds_broken": "1 In–O", "bonds_made": "1 In–O"}, "atoms_within_3.5_Å_xyz": "H 0.00 0.00 0.00; O 0.48 -0.71 -0.47; O -1.50 0.89 0.57; In -0.20 -0.92 -2.60; In -0.36 -2.75 0.03; In 2.67 -0.87 0.16; O -0.44 2.05 -1.89; O -2.01 -0.02 -1.98; W -2.02 1.82 -0.96; O 2.20 0.09 1.87; O -0.40 -0.23 3.00; W -1.50 1.11 2.57; O -0.25 2.38 2.44; O -2.41 -2.39 -0.57; O 2.27 2.27 -1.31", "formation_energy_eV": {"r²SCAN": -1.64, "HSE06": -1.55, "DD-PBE0": -1.27, "HISS": -1.28, "HSE06, relaxed": -1.52}}, {"site": "O 154 (In3)", "its_metals_in_the_perfect_film_(and_how_many_O_each_has)": "In at 2.06 Å (6 O), In at 2.07 Å (6 O), In at 2.10 Å (6 O)", "hydrogen_is": "a hydroxyl", "hydrogen": [{"nearest_O_Å": 0.987, "next_O_Å": 1.77, "between_those_O_Å": 2.76, "nearest_O's_metals": "In at 2.16 Å (6 O), In at 2.23 Å (6 O), In at 2.25 Å (6 O)", "Bader_charge_e": 0.62}], "H's_wavenumbers_cm⁻¹": [3276, 1105, 890], "film's_change": {"furthest_move": "In by 0.41 Å", "bonds_broken": "1 In–O"}, "atoms_within_3.5_Å_xyz": "H 0.00 0.00 0.00; O 0.44 -0.89 -0.02; O -0.88 1.54 0.09; In 0.30 -1.51 2.05; O 2.20 1.30 0.41; In -1.41 1.27 -1.97; In -0.05 -1.96 -1.91; O -0.04 -0.01 -2.81; O -2.17 -1.39 -1.11; In 2.68 -0.91 -0.21; In 0.84 2.86 0.01; O 0.18 0.32 3.03; O 2.45 -0.97 1.95; O -1.59 -2.24 1.91; In 2.06 1.05 2.45", "formation_energy_eV": {"r²SCAN": -1.61, "HSE06": -1.5, "DD-PBE0": -1.23, "HISS": -1.18, "HSE06, relaxed": -1.47}}], "lowest_H⁻_at_charge_−1,_from_168_starts": [{"hydrogen_is": "H on metal", "hydrogen": [{"nearest_O_Å": 2.453, "its_metals": "In at 1.72 Å (5 O), In at 1.86 Å (6 O)", "Bader_charge_e": -0.4}], "H's_wavenumbers_cm⁻¹": [2062, 647, 570], "film's_change": {"furthest_move": "O by 1.13 Å", "move_over_0.5_Å": "3 O", "bonds_broken": "6 In–O", "bonds_made": "6 In–O"}, "atoms_within_3.5_Å_xyz": "H 0.00 0.00 0.00; In -0.08 -1.10 1.32; In -0.53 0.79 -1.59; O 0.06 -1.22 -2.13; O -0.15 2.48 -0.20; O 2.09 -0.44 1.35; O -1.39 0.95 2.00; O -2.64 0.39 -0.94; O 1.82 1.30 -1.75; O -2.16 -1.97 0.86; O 0.37 -3.03 0.45; In 3.11 -0.01 -0.65", "formation_energy_eV": {"r²SCAN": 1.13, "HSE06": 0.97, "DD-PBE0": 0.7, "HISS": 0.48, "HSE06, relaxed": 0.91}}, {"hydrogen_is": "H on metal", "hydrogen": [{"nearest_O_Å": 2.471, "its_metals": "In at 1.72 Å (5 O), In at 1.85 Å (6 O)", "Bader_charge_e": -0.4}], "H's_wavenumbers_cm⁻¹": [2068, 716, 567], "film's_change": {"furthest_move": "O by 1.13 Å", "move_over_0.5_Å": "3 O", "bonds_broken": "4 In–O", "bonds_made": "5 In–O"}, "atoms_within_3.5_Å_xyz": "H 0.00 0.00 0.00; In -0.12 -1.18 1.24; In -0.57 0.72 -1.60; O -0.16 2.45 -0.24; O 2.07 -0.52 1.27; O -0.01 -1.32 -2.13; O -1.45 0.90 1.93; O 1.75 1.15 -1.81; O -2.65 0.27 -0.98; O -2.16 -2.06 0.81; O 0.35 -3.11 0.40; In 3.09 -0.08 -0.70; In -0.62 2.88 1.84", "formation_energy_eV": {"r²SCAN": 1.15, "HSE06": 0.98, "DD-PBE0": 0.71, "HISS": 0.52, "HSE06, relaxed": 0.91}}], "level_(+1/−1)_with_H⁻_alone_at_−1,_from_the_conduction_edge_eV": {"r²SCAN": 1.39, "HSE06": 1.26, "DD-PBE0": 0.99, "HISS": 0.88, "HSE06, relaxed": 1.21}, "methods_agree_on_its_sign": true, "lowest_hydroxyls_beside_two_trapped_electrons_at_charge_−1,_from_297_starts": [{"hydrogen_is": "a hydroxyl", "hydrogen": [{"nearest_O_Å": 1.005, "next_O_Å": 1.64, "between_those_O_Å": 2.63, "nearest_O's_metals": "In at 2.18 Å (6 O), In at 2.21 Å (6 O), In at 2.27 Å (6 O)", "Bader_charge_e": 0.62}], "trapped_electrons": {"of_the_highest_filled_level": "In with 3 O has 17% (and gains 0.55 e), In with 4 O has 12% (and gains 0.41 e)", "closest_of_those_metals": "In–In at 2.78 Å, against 3.58 in the perfect film"}, "H's_wavenumbers_cm⁻¹": [2916, 1206, 926], "film's_change": {"furthest_move": "O by 1.08 Å", "move_over_0.5_Å": "2 O and 2 In", "bonds_broken": "4 In–O", "bonds_made": "4 In–O"}, "atoms_within_3.5_Å_xyz": "H 0.00 0.00 0.00; O 0.67 -0.74 -0.07; O -1.33 0.95 0.09; In 0.55 -1.41 2.00; O -1.96 -1.26 -1.24; In 0.18 -1.80 -1.94; In -1.22 1.31 -1.97; O 0.17 0.11 -2.89; O 2.58 1.44 0.61; In 2.93 -0.76 -0.28; O -1.35 -2.06 1.88; O 0.54 0.43 3.04; In -1.32 2.72 1.19; In 1.26 3.01 0.19; In -3.32 -0.11 -0.09; O 2.70 -0.98 1.84", "formation_energy_eV": {"r²SCAN": 0.54, "HSE06": 0.46, "DD-PBE0": 0.19, "HISS": 0.32, "HSE06, relaxed": 0.4}, "notes": ["Here, in r²SCAN and HSE06, the highest filled level lies over the conduction edge or within 0.3 eV of it, so in a larger cell the band may take its electrons."]}, {"hydrogen_is": "a hydroxyl", "hydrogen": [{"nearest_O_Å": 0.972, "next_O_Å": 2.04, "between_those_O_Å": 2.96, "nearest_O's_metals": "In at 2.23 Å (6 O), In at 2.38 Å (6 O), In at 2.55 Å (5 O)", "Bader_charge_e": 0.58}], "trapped_electrons": {"of_the_highest_filled_level": "In with 5 O has 19% (and gains 0.57 e), In with 4 O has 12% (and gains 0.37 e)", "closest_of_those_metals": "In–In at 2.79 Å, against 3.59 in the perfect film"}, "H's_wavenumbers_cm⁻¹": [3632, 927, 627], "film's_change": {"furthest_move": "O by 1.07 Å", "move_over_0.5_Å": "7 O and 2 In", "bonds_broken": "10 In–O", "bonds_made": "4 In–O"}, "atoms_within_3.5_Å_xyz": "H 0.00 0.00 0.00; O -0.92 0.04 -0.30; O 1.65 -0.78 0.91; In -2.12 0.22 1.58; In -0.81 -1.61 -2.01; O 1.28 -1.77 -1.61; O -0.48 1.22 2.50; W 1.85 -2.41 0.16; O 2.44 0.50 -1.75; O -0.17 0.14 -3.06; In -1.39 1.84 -2.05; O 0.09 -3.07 0.36; In 1.37 0.18 2.78; O -1.95 -1.71 2.25; O -2.56 -2.12 -1.02", "formation_energy_eV": {"r²SCAN": 0.53, "HSE06": 0.41, "DD-PBE0": 0.15, "HISS": 0.25, "HSE06, relaxed": 0.33}, "notes": ["Here, in r²SCAN and HSE06, the highest filled level lies over the conduction edge or within 0.3 eV of it, so in a larger cell the band may take its electrons."]}, {"hydrogen_is": "a hydroxyl", "hydrogen": [{"nearest_O_Å": 0.986, "next_O_Å": 1.62, "between_those_O_Å": 2.54, "nearest_O's_metals": "In at 2.13 Å (5 O), In at 2.25 Å (3 O), In at 2.45 Å (6 O)", "Bader_charge_e": 0.62}], "trapped_electrons": {"of_the_highest_filled_level": "In with 3 O has 23% (and gains 0.73 e), In with 5 O has 14% (and gains 0.41 e)", "closest_of_those_metals": "In–In at 2.75 Å, against 3.47 in the perfect film"}, "H's_wavenumbers_cm⁻¹": [3276, 1020, 871], "film's_change": {"furthest_move": "O by 1.86 Å", "move_over_0.5_Å": "10 O, 2 In and 1 W", "bonds_broken": "10 In–O", "bonds_made": "11 In–O"}, "atoms_within_3.5_Å_xyz": "H 0.00 0.00 0.00; O 0.47 0.11 0.86; O -0.90 0.51 -1.24; In 0.27 2.35 0.99; In 2.52 -0.44 0.63; O -1.98 -1.38 1.18; O 1.63 -2.38 0.20; In -2.27 -1.51 -1.01; In -1.00 -0.22 2.78; O 0.85 -1.00 -2.66; W -0.30 0.31 -3.02; O -0.78 -3.09 -0.73; In -0.16 -3.04 1.31; O -0.08 1.61 2.91; O -1.52 3.11 0.22", "formation_energy_eV": {"r²SCAN": 0.59, "HSE06": 0.44, "DD-PBE0": 0.15, "HISS": 0.26, "HSE06, relaxed": 0.36}, "notes": ["Here, in r²SCAN, the highest filled level lies over the conduction edge or within 0.3 eV of it, so in a larger cell the band may take its electrons.", "The film doesn't go back once this form is undone, but in r²SCAN stays 1.84 eV over where it began, which could hide a gain of its own."]}], "that_level_with_the_lower_of_H⁻_and_a_hydroxyl_beside_two_trapped_electrons_eV": {"r²SCAN": 1.09, "HSE06": 0.98, "DD-PBE0": 0.71, "HISS": 0.76, "HSE06, relaxed": 0.93}, "methods_agree_on_that_one's_sign": true, "note_on_it": "In r²SCAN and HSE06 it rests on a shallow trap, whose electrons the band may take in a larger cell.", "notes": ["The defect was undone at 46 minima of charge +1, and the film gained under 0.05 eV at each."], "run_times": ["rough r²SCAN relaxations of a search, in our DFT code, 156 runs (156 to 157 atoms): 58 to 3,649 s each on 4 vCPUs (AMD EPYC, Intel Xeon).", "r²SCAN single points at the search's sites, with the search for lower states, in our DFT code, 4 runs (157 atoms): 82 to 143 s each on one H100.", "r²SCAN relaxation and single point, in our DFT code, 17 runs (156 to 157 atoms): 196 to 760 s each on 8 vCPUs (AMD EPYC, Intel Xeon).", "single points in HSE06, DD-PBE0, HISS, with the search for lower states, in our DFT code, 25 runs (156 to 157 atoms): 45 to 99 s each on one H100.", "HSE06 relaxation and single point, in our DFT code, 14 runs (156 to 157 atoms): 24 to 34 s each on one H100.", "single points in r²SCAN, HSE06, DD-PBE0, HISS, with the search for lower states, in our DFT code (156 atoms): 138 s on one H100.", "single points in HSE06, with the search for lower states, in our DFT code (156 atoms): 37 s on one H100.", "the whole cell's rough r²SCAN force constants, by finite differences, in our DFT code, 19 runs (157 atoms): 123 to 166 s each on one H100.", "r²SCAN saddle search and single point, in our DFT code, 11 runs (157 atoms): 342 to 859 s each on 8 vCPUs (AMD EPYC, Intel Xeon).", "HSE06 saddle search and single point, in our DFT code, 11 runs (157 atoms): 34 to 63 s each on one H100.", "the molecule H₂ in each method, in our DFT code (2 atoms): 312 s on 8 vCPUs (Intel Xeon).", "r²SCAN force constants by finite differences, in our DFT code, 12 runs (157 atoms): 219 to 891 s each on 8 vCPUs (AMD EPYC, Intel Xeon)."]}